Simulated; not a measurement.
{"series": "Loss of NHMe2 from MH3(NHMe2) as a neutral molecule, in the gas", "what_changes": "the central atom, M", "about": "These values are gathered from the members' own records, and the series may have further members that aren't given here. A pair of members is compared in the methods that have both. The methods disagree on it if two put it in opposite orders, each by more than any stated margin, and it's otherwise too close to tell if one is within that margin. Signs are counted likewise. A percentage is null where the mean size is within the margin. Agreement between methods doesn't show that they're right.", "quantities": [{"quantity": "the reaction's enthalpy at 298 K, in kJ/mol", "methods_and_checks": ["Single points, in Gaussian bases, on PBE0-D3(BJ) structures, with shared vibrational and spin–orbit terms. CCSD(T) is in a triple-zeta basis, with MP2's correction to quadruple zeta. A member may never have been made. The check that follows covers only the members that are marked as within it. On 25 measured binding enthalpies of neutral ligands (mostly CO on transition metals, and amines and ethers on group 13), ωB97M-V is off by a mean of 13 kJ/mol (12%), and misses the marks that were set beforehand."], "members": [{"member": "BH3(NHMe2)", "note": "It's within the check.", "ωB97M-V": 152.0, "PBE0-D3(BJ)": 161.6, "r²SCAN-D4": 159.3, "ωB97M(2)": 155.2, "CCSD(T)": 151.8}, {"member": "AlH3(NHMe2)", "note": "It's within the check.", "ωB97M-V": 134.3, "PBE0-D3(BJ)": 136.6, "r²SCAN-D4": 139.4, "ωB97M(2)": 135.1, "CCSD(T)": 136.2}, {"member": "GaH3(NHMe2)", "note": "It's within the check.", "ωB97M-V": 102.3, "PBE0-D3(BJ)": 103.8, "r²SCAN-D4": 109.3, "ωB97M(2)": 107.6, "CCSD(T)": 109.3}, {"member": "InH3(NHMe2)", "note": "It's within the check.", "ωB97M-V": 88.5, "PBE0-D3(BJ)": 86.9, "r²SCAN-D4": 91.3, "ωB97M(2)": 92.3, "CCSD(T)": 92.0}], "agreement": {"margin": 4.0, "all methods": {"on_each_member's_sign": {"agree": 4, "disagree": 0}, "on_each_pair's_order": {"agree": 6, "disagree": 0}}, "PBE0-D3(BJ) against ωB97M-V": {"on_each_member's_sign": {"agree": 4, "disagree": 0}, "on_each_pair's_order": {"agree": 6, "disagree": 0}, "mean_difference": 2.95, "mean_absolute_difference_as_percent_of_the_mean_size": 3.1, "mean_absolute_difference_in_changes_between_members_as_percent_of_their_mean_size": 15.5}, "r²SCAN-D4 against ωB97M-V": {"on_each_member's_sign": {"agree": 4, "disagree": 0}, "on_each_pair's_order": {"agree": 6, "disagree": 0}, "mean_difference": 5.55, "mean_absolute_difference_as_percent_of_the_mean_size": 4.7, "mean_absolute_difference_in_changes_between_members_as_percent_of_their_mean_size": 6.9}, "ωB97M(2) against ωB97M-V": {"on_each_member's_sign": {"agree": 4, "disagree": 0}, "on_each_pair's_order": {"agree": 6, "disagree": 0}, "mean_difference": 3.27, "mean_absolute_difference_as_percent_of_the_mean_size": 2.7, "mean_absolute_difference_in_changes_between_members_as_percent_of_their_mean_size": 6.3}, "CCSD(T) against ωB97M-V": {"on_each_member's_sign": {"agree": 4, "disagree": 0}, "on_each_pair's_order": {"agree": 6, "disagree": 0}, "mean_difference": 3.05, "mean_absolute_difference_as_percent_of_the_mean_size": 2.6, "mean_absolute_difference_in_changes_between_members_as_percent_of_their_mean_size": 10.4}}}, {"quantity": "the length of the bond that breaks, in Å", "methods_and_checks": ["Relaxed in PBE0-D3(BJ), in the DFT code. On 33 measured gas-phase bond lengths, PBE0-D3(BJ) is off by a mean of 0.009 Å (0.5%), and passes the marks that were set beforehand."], "members": [{"member": "BH3(NHMe2)", "PBE0-D3(BJ)": 1.623}, {"member": "AlH3(NHMe2)", "PBE0-D3(BJ)": 2.043}, {"member": "GaH3(NHMe2)", "PBE0-D3(BJ)": 2.127}, {"member": "InH3(NHMe2)", "PBE0-D3(BJ)": 2.37}]}]}